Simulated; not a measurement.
{"formula": "MgCrB4", "space_group": "Pbam", "property": "Bader charges", "method": {"name": "r²SCAN, with Bader's analysis of the density", "program": "our DFT code", "known_error": "In our tests on over 100 crystals, our DFT code's and VASP's mean charges of an element differed by 0.01 e in the median, and by about 0.3 e at most, in perchlorates, where our DFT code's match a calculation with all the electrons."}, "notes": ["Sites are numbered by element in the order of the structure's list, and are given only where an element's atoms differ by 0.05 e or more.", "A Bader charge is not an oxidation state: in a salt it's usually smaller, and in an alloy it also counts how the atoms share the space.", "Our own script averages the atoms' charges, and gives any maximum of the density on a bond between two like atoms of a non-metal or metalloid to those atoms.", "The remaining notes are on the crystal's structure and ground state.", "r²SCAN can choose the wrong magnetic order, or give one to a crystal that really has none."], "caution": "The crystal's structure or ground state is in some doubt; see the notes after the results.", "values": {"mean_charges_e": {"Mg": 1.71, "Cr": 0.97, "B": -0.67}, "charges_of_unlike_sites_e": {"B1": -0.65, "B2": -0.81, "B3": -0.58, "B4": -0.63}, "mean_basin_volumes_Å3": {"Mg": 5.1, "Cr": 9.1, "B": 10.0}}, "structure": {"cell": {"a": 5.839, "b": 11.219, "c": 3.306}, "sites": [["Mg", "4g", 0.1232, 0.1517, 0], ["Cr", "4g", 0.1302, 0.4166, 0], ["B", "4h", 0.0135, 0.6963, 0.5], ["B", "4h", 0.117, 0.5509, 0.5], ["B", "4h", 0.1333, 0.969, 0.5], ["B", "4h", 0.2053, 0.8156, 0.5]], "relaxed_in": "r²SCAN", "starting_structure": "a calculated one from the Open Quantum Materials Database"}, "ground_state": {"method": "r²SCAN", "program": "our DFT code", "energy_above_hull_meV_per_atom": 0, "magnetic_order": "antiferromagnetic"}, "notes_on_the_results": {"notes": ["The remaining notes are on the crystal's structure and ground state.", "Calculated moments can open a gap as narrow as this crystal's in one that is really a metal, as r²SCAN's do in TaSe₂, though a real gap may also be wider."]}, "run_times": {"this_property": ["Our DFT code, r²SCAN single point with Bader charges (48 atoms, 320 k-points, spin-polarised): 97 s on 16 vCPUs (AMD EPYC)."]}}